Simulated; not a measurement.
{"formula": "LaBiV2O8", "space_group": "I-4m2", "property": "lattice thermal conductivity", "of": {"temperature_K": 600}, "method": {"name": "the phonons' Boltzmann equation with three-phonon, four-phonon and isotope scattering, and wave-like tunnelling between branches, on forces from r²SCAN", "program": "The DFT code, phono3py 4.13 and FourPhonon 1.3, with our own scripts for the force constants", "known_error": "In our tests near 300 K, some in PBEsol, crystals that were too anharmonic for this method or had imaginary modes came out at 0.3 to 4 times the measured value."}, "notes": ["The crystal is taken as perfectly ordered, and any mixing of its elements on one kind of site, as in a solid solution, would usually lower the conductivity, and greatly if their masses differ widely.", "An element's sites are numbered in the order in which the structure lists them.", "Wavevectors q are in the reciprocal axes of the conventional cell.", "The vibrations are calculated without spin–orbit coupling, which can shift them with such heavy atoms.", "The remaining notes are on the crystal's structure and ground state.", "With spin–orbit coupling a gap in r²SCAN is usually too narrow, so it needn't be nearer the real one than the gap without."], "caution": "Some of these results are doubtful; see the notes after them.", "values": {"conductivity_W_per_m_K": null}, "structure": {"cell": {"a": 7.389, "c": 6.494}, "sites": [["La", "2a", 0, 0, 0], ["Bi", "2c", 0, 0.5, 0.25], ["V", "2b", 0, 0, 0.5], ["V", "2d", 0, 0.5, 0.75], ["O", "8i", 0.1804, 0, 0.6656], ["O", "8i", 0.323, 0, 0.0799]], "relaxed_in": "r²SCAN", "starting_structure": "a calculated one from the Materials Project"}, "ground_state": {"method": "r²SCAN", "program": "dft", "energy_above_hull_meV_per_atom": 7, "magnetic_order": "none"}, "notes_on_the_results": {"notes": ["The conductivity isn't settled, since at 600 K the calculated widths of its phonons are on average 20.0% of their frequencies, counting none as over 100%, and we trust this perturbation theory only up to 8%. Without four-phonon scattering, whose calculated rates are unsure once they are so high, the mean width would be 10.4%. The fitted force constants give no imaginary phonon.", "The solution itself came to 0.97 W/(m K), as a mean over directions. That and the figures below may be far off, and count as no values. In our tests, crystals that were too anharmonic mostly came out at 0.4 to 0.9 times their measured conductivities, but CuI at 4 times. The force constants were fitted to the forces in 118 randomly displaced supercells, with Born charges found by perturbation theory with r²SCAN.", "By direction, the solution came to 0.78 W/(m K) in the plane of a and b, and 1.34 along c.", "The heat capacity is 2.57 MJ/(m³ K). In displacements as large as classical thermal motion's, the cubic forces are 20% of the harmonic ones. The strongest bonds set that figure, which says little of a loosely held atom. Over all the modes, most of which carry little heat, the phonons' widths are on average 20.0% of their frequencies, and would be 10.4% without four-phonon scattering. Four-phonon collisions make 38% of the scattering of those that carry the heat.", "Half of the heat is carried by phonons below 110 cm⁻¹, and nine tenths below 465, in a spectrum that reaches 935 and whose widest gap runs from 489 to 749. Half is carried by free paths of over 0.52 nm, in modes that hold 6.4% of the heat capacity. Half is carried by phonons that are faster than 2.0 km/s, and half by those that live longer than 0.27 ps. These medians follow whichever modes still carry the heat, so more scattering can raise them.", "By frequency, in steps of 100 cm⁻¹ from zero, the shares of the heat are 46, 19, 8, 10, 9, 0, 0, 2 and 5%, with 1% above 900. By branch, counted from the lowest at each wavevector, the first 6 carry 18, 10, 10, 3, 6 and 3%, and the other 30 together 50%.", "These are the 8 modes with the largest shares of the heat on this mesh of 686 wavevectors, each with its number of equivalent wavevectors, its frequency, speed and lifetime, and their joint share: branch 1 at q = (1/7, 0, 1/7), ×8, 19 cm⁻¹, 2.2 km/s, 8.1 ps, 5.4%; branch 3 at q = (1/7, 0, 1/7), ×8, 58 cm⁻¹, 5.6 km/s, 0.80 ps, 3.3%; branch 1 at q = (0, 0, 1/7), ×2, 18 cm⁻¹, 2.4 km/s, 10 ps, 2.4%; branch 2 at q = (0, 0, 1/7), ×2, 18 cm⁻¹, 2.4 km/s, 10 ps, 2.4%; branch 3 at q = (0, 0, 1/7), ×2, 52 cm⁻¹, 6.6 km/s, 1.3 ps, 2.3%; branch 1 at q = (1/7, 0, 0), ×4, 7 cm⁻¹, 1.1 km/s, 27 ps, 2.3%; branch 2 at q = (1/7, 0, 0), ×4, 17 cm⁻¹, 2.5 km/s, 5.0 ps, 2.3%; branch 1 at q = (2/7, 0, 1/7), ×8, 23 cm⁻¹, 2.0 km/s, 3.6 ps, 1.4%. The modes nearest Γ also stand for the longer waves that the mesh misses, so their shares, and those of the lowest frequencies, depend on the mesh. The four-phonon rates are sampled at random, so the lifetime and share of a mode that is scattered mostly that way can be far off.", "It would be 32% higher without four-phonon scattering, the same with one isotope of each element, and the same by relaxation times, which treat every collision as resisting the flow. Tunnelling between modes gives 65% of it, or 0.63 W/(m K), which is left out of the shares of the heat above. Our own correction for the longest sound waves, which phono3py's mesh samples poorly, gives 3% of the conductivity. In grains of 100 nm, whose walls scatter every phonon, it is 0.95 W/(m K), or 98% as much. That includes 0.63 W/(m K) of tunnelling, which was calculated again with the walls' scattering added to the modes' widths. Of the heat in those grains, tunnelling aside, half is carried below 118 cm⁻¹ and nine tenths below 467, and the lowest three branches carry 35%. With tunnelling, the conductivity within such a grain is 0.77 W/(m K) along a, 0.77 along b and 1.31 along c. Tunnelling isn't calculated again for the mean values without four-phonon scattering and with one isotope of each element, but is held at 0.63 W/(m K).", "By the fitted force constants, the lowest optical mode at Γ is 63 cm⁻¹, moving the atoms mostly perpendicular to c, with 58% of its kinetic energy on Bi, 22% on O (12% on O1) and 11% on V; and the lowest mode of the waves that double the cell, at q = (1/2, 1/2, 0), is 29 cm⁻¹, moving the atoms mostly perpendicular to c, with 88% of its kinetic energy on Bi. Under 40 cm⁻¹ the fit can be off by tens of cm⁻¹, and can hide a weak instability. A mode can be low because its atoms are heavy, so these shares needn't show which atom is held most loosely.", "At 600 K its phonons are strongly damped. Heat then also shifts their frequencies, which is left out, and can change the value by a third or more.", "A separate calculation of its harmonic spectrum, by frozen waves, found no imaginary mode at its own wavevectors.", "The remaining notes are on the crystal's structure and ground state.", "Without spin–orbit coupling, a wide gap in r²SCAN of an oxide of Bi is typically within about 10% of the measured edge of absorption."]}, "run_times": {"this_property": ["Drawing of randomly displaced supercells: 2 s on 4 vCPUs (Intel Xeon).", "r²SCAN single point, 90 runs: from 11 s (36 atoms, 4 k-points) to 28 s (60 atoms, 4 k-points) on 4 vCPUs (AMD EPYC), summing to 29 min.", "r²SCAN single point, 32 runs: from 8 s (48 atoms, 2×2×2 k-mesh) to 17 s (60 atoms, 2×2×2 k-mesh) on 16 vCPUs (AMD EPYC), summing to 6.2 min.", "r²SCAN DFPT permittivity and Born charges with their ground state (12 atoms, 45 k-points, further k-points of its own for the field's response): 28 s on 4 vCPUs (AMD EPYC).", "phono3py and FourPhonon, phonon Boltzmann transport with three-phonon scattering and randomly sampled four-phonon processes, after a fit of force constants to given forces (12 atoms, 686 three-phonon q-points): 4.5 min on 16 vCPUs (AMD EPYC).", "Together these used 4.8 vCPU-hours."]}}